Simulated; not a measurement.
{"formula": "CrVS3", "space_group": "P2_1/m", "property": "dielectric response", "method": {"name": "r²SCAN finite displacements for the vibrations and the Born charges, by forces and Berry phases, and PBEsol+U (U = 2.8 eV on Cr and 2.4 eV on V) perturbation theory for the electronic permittivity, at 0 K, in its magnetic order", "program": "dft", "known_error": "In our tests on magnetic insulators, nearly all with a U, PBEsol's electronic permittivity on its own structures was typically 17% above the measured one (17 crystals, whose mean errors ran from 5 to 40%), and in CrN, where it stood in as it does here, both permittivities were about 35% above those of one measured film."}, "notes": ["The indices and the reflectance, at normal incidence, hold well below the gap and above the vibrations, and the polarisability is by Clausius and Mossotti's relation. A single permittivity is a mean over directions, and the single index and the reflectance follow from the mean electronic permittivity. The principal indices are listed lowest first, and the birefringence is their spread.", "Tensors have x along a and y in the plane of a and b, and a Born tensor is that of the atom at its site's listed position, with a row for each direction of the field. An element's sites are numbered in the structure's order.", "The listed frequencies are harmonic, at Γ and transverse, with each degenerate set given once. Stability away from Γ wasn't calculated.", "The remaining notes are on the crystal's structure and ground state.", "r²SCAN can choose the wrong magnetic order, or give one to a crystal that really has none."], "caution": "Some of these results are doubtful; see the notes after them.", "structure": {"cell": {"a": 6.064, "b": 3.474, "c": 8.559, "beta": 104.83}, "sites": [["Cr", "2e", 0.2362, 0.25, 0.4884], ["V", "2e", 0.3805, 0.25, 0.8586], ["S", "2e", 0.5352, 0.25, 0.3413], ["S", "2e", 0.7523, 0.25, 1.0028], ["S", "2e", 0.9859, 0.25, 0.6616]], "relaxed_in": "r²SCAN", "starting_structure": "a calculated one from the Alexandria database"}, "values": {"static_permittivity": 17.0, "electronic_permittivity": 14.7, "ionic_permittivity": 2.25, "refractive_index": 3.84, "principal_refractive_indices": [3.393, 3.705, 4.349], "birefringence": 0.956, "reflectance_below_the_gap": 0.344, "electronic_polarisability_Å3_per_formula_unit": 17.1, "static_permittivity_tensor": [[13.5, 0, 0.6], [0, 21.4, 0], [0.6, 0, 15.9]], "electronic_permittivity_tensor": [[11.6, 0, 0.4], [0, 18.9, 0], [0.4, 0, 13.7]], "born_charges_e": [{"site": "Cr", "mean": 2.62, "tensor": [[2.93, 0, 0.12], [0, 2.89, 0], [0.16, 0, 2.04]]}, {"site": "V", "mean": 0.97, "tensor": [[0.98, 0, 0.2], [0, 0.41, 0], [-0.1, 0, 1.51]]}, {"site": "S1", "mean": -2.06, "tensor": [[-1.54, 0, 0.14], [0, -2.4, 0], [0.37, 0, -2.23]]}, {"site": "S2", "mean": -0.17, "tensor": [[-0.59, 0, -0.06], [0, 0.2, 0], [0.2, 0, -0.13]]}, {"site": "S3", "mean": -1.36, "tensor": [[-1.79, 0, -0.4], [0, -1.1, 0], [-0.63, 0, -1.21]]}], "infrared_active_frequencies_cm-1": [112, 117, 171, 255, 258, 261, 278, 311, 326, 327, 366, 417], "permittivity_that_each_adds": [0.02, 0.02, 0.12, 0.34, 0.38, 0.0, 0.0, 0.2, 0.43, 0.37, 0.31, 0.05], "other_optical_frequencies_cm-1": [121, 163, 173, 176, 215, 254, 264, 278, 296, 297, 304, 317, 325, 357, 393], "highest_polar_longitudinal_frequency_cm-1": 421}, "ground_state": {"method": "r²SCAN", "program": "dft", "energy_above_hull_meV_per_atom": 11, "magnetic_order": "antiferromagnetic"}, "notes_on_the_results": {"notes": ["Perturbation theory here doesn't take r²SCAN with spin, so the electronic permittivity is PBEsol+U's, on the same structure. HSE06 gave no electronic permittivity. The electrons, or their response, did not reach self-consistency. So PBEsol stood in for HSE06, with a U of 2.8 eV on Cr and 2.4 eV on V. In our tests PBEsol+U's value was 8 to 34% above HSE06's in seven magnets, and 81% in one with a narrow gap, so it doesn't compare well with another crystal's in HSE06.", "Of the 2.25 that the ions add to the mean permittivity, 0.43 comes from the vibration at 326 cm⁻¹ (kinetic energy 59% S and 41% Cr), 0.38 from that at 258 cm⁻¹ (95% S) and 0.37 from that at 327 cm⁻¹ (58% S and 41% Cr). The lowest vibration that adds 0.1 or more is at 171 cm⁻¹ (42% V, 34% S and 24% Cr), and adds 0.12. The polar vibrations' mean frequency, weighted by what each adds and taken over inverse squares, is 284 cm⁻¹. That leaves out those under 171 cm⁻¹, which together add only 0.04.", "The lowest optical vibration's kinetic energy is 36% V, 35% S and 29% Cr, and the highest one's 58% S and 42% V.", "With so narrow a gap the electronic permittivity can be far off.", "Whether it has a gap depends on its magnetic state, since it is a metal in at least one other that was tried.", "The structure's symmetry forbids piezoelectricity.", "For comparison, the crystal was relaxed again and calculated wholly in PBEsol, with a U of 2.8 eV on Cr and 2.4 eV on V. Its volume there is 1.9% smaller. Its gap on the k-mesh is then 0.57 eV. That gives a mean electronic permittivity of 14.62 and a static one of 16.5, with the lowest vibration at 115 cm⁻¹. That relaxation, and any run in PBEsol with phonons or Berry phases, count in this record's times, but not in its values.", "The remaining notes are on the crystal's structure and ground state.", "Without a U, the gap in r²SCAN of a compound with moments on an open d shell can be several times too narrow."]}, "run_times": {"this_property": ["r²SCAN finite-difference Γ-point phonons with their ground state (20 atoms, 108 k-points, spin-polarised): 7.7 min on 16 vCPUs (AMD EPYC).", "r²SCAN single point with Berry-phase polarisation, 21 runs (20 atoms, 176 k-points, spin-polarised): 19 to 91 s each on 16 vCPUs (AMD EPYC), summing to 18 min.", "HSE06 single point (20 atoms, 24 k-points, spin-polarised): 44 s on 16 vCPUs (AMD EPYC).", "HSE06 DFPT permittivity and Born charges with their ground state, stopped by an error, 2 runs (20 atoms, 24 k-points, spin-polarised): 15 to 16 min each on 32 vCPUs (AMD EPYC).", "PBEsol+U single point, 6 runs (20 atoms, spin-polarised): from 10 s (16 k-points, light settings) to 17 s (32 k-points) on 4 vCPUs (AMD EPYC), summing to 70 s.", "PBEsol+U single point, 3 runs (20 atoms, spin-polarised): from 12 s (128 k-points) to 14 s (108 k-points) on 16 vCPUs (AMD EPYC), summing to 39 s.", "PBEsol+U search for the lowest filling of the orbitals, 3 runs (20 atoms, 15 k-points, spin-polarised, light settings): 6 to 9 s each on 4 vCPUs (AMD EPYC), summing to 23 s.", "PBEsol+U single point with band energies, 4 runs (20 atoms, 108 k-points, spin-polarised): from 17 s (bands at 21 k-points) to 30 s (bands at 119 k-points) on 16 vCPUs (AMD EPYC), summing to 95 s.", "PBEsol+U DFPT permittivity and Born charges with their ground state (20 atoms, 108 k-points, further k-points of its own for the field's response, spin-polarised): 2.4 min on 16 vCPUs (AMD EPYC).", "PBEsol+U relaxation (20 atoms, 60 k-points, spin-polarised, 6 steps): 17 s on 16 vCPUs (AMD EPYC).", "PBEsol+U DFPT Γ-point phonons, permittivity and Born charges with their ground state (20 atoms, 108 k-points, further k-points of its own for the field's response, spin-polarised): 3.7 min on 16 vCPUs (AMD EPYC).", "Together these used 26 vCPU-hours."]}}